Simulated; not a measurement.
{"material": "amorphous Ti₀.₆Si₀.₄O₁.₄₅N₀.₃₆ on GaN", "family": "amorphous insulators on GaN and silicon carbide", "design": {"channel": "GaN", "host": "Ti", "guest": "Si", "share": 0.4, "nitrogen": 0.2}, "what": "one periodic stack of amorphous Ti₀.₆Si₀.₄O₁.₄₅N₀.₃₆ and GaN(0001), with two interfaces", "formula": "Ga120Ti24H18N136O65Si16", "method": "Quenched from the melt with the learned potential PET-MAD, and partly relaxed in r²SCAN with the channel's inner planes held. The barriers use this stack's line-up, HSE06 edges for the channel, and dielectric-dependent PBE0 edges for the vibrating glass. The channel is two mirrored halves, whose backs are capped with hydrogen and face each other across a gap.", "check_against_measurements": {"summary": "Barriers for holes were compared with 18 photoemission values from three groups, mostly of simple oxides on GaN. A change of insulator within one group's values was 0.63 eV off, against 1.03 eV for predicting no change, but among the metal oxides alone it was hardly better than predicting no change. Barriers for electrons failed the same check (1.6 eV off, no better than no change), and oxynitrides, the interface's own dipole and the other properties are unchecked.", "properties": {"barrier for holes": {"bar": "missed, with an error in a change of 0.63 eV, where 0.5 was allowed and predicting no change gives 1.03", "least_change_taken_as_resolved": "0.65 eV"}}, "failed": {"barrier for electrons": "an error in a change of 1.63 eV, against a bar of 0.50 and 1.60 for predicting no change"}}, "known_limit": "Against 12 measured cases on GaN and SiC, ten of this method's conduction edges were within about 0.8 eV, as often high as low. MgO's was about 3 eV too low, and that of an oxide of Al and Ti 1.5 eV too high. So a change in the barrier for electrons between insulators was no better than predicting none.", "caveats": ["By our own rule, a cell is partly crystallised if its cations' strongest Bragg peak is over half a perfect crystal's. Glassy ones have 0.15 to 0.4 of it, and some lie between.", "The hybrid's gaps of these glasses can miss those of real films by about 2 eV either way. Silica's is 9.9 eV against a measured 8.9 (Afanas'ev and Stesmans, 2000), and MgO's barriers on GaN are 2.3 eV for holes and 0.1 for electrons, against a measured 1.2 and 2.8 (Supardan and colleagues, 2019)."], "against_photoemission": "This very pair wasn't compared. In the check's TiO₂ on GaN, the insulator's conduction edge over the channel's valence edge is 0.53 eV above one group's measured value, and the barrier for holes is 0.34 eV above one group's measured value. Nitrogen moves the valence edge, and this design may miss by another amount.", "quench_ps": 14.1, "partly_crystallised": false, "strongest_bragg_peak_of_the_cations": 0.245, "barriers_ev": {"electrons": 1.596, "holes": -0.029}, "r2scan_gap_at_one_k_point_ev": 1.49, "largest_force_left_ev_angstrom": 0.115, "structure_from_learned_potential": {"lattice_angstrom": [[9.567, 5.524, 0.0], [-9.567, 5.524, 0.0], [0.0, 0.0, 45.4]], "sites_fractional": [["Ga", 0.9994, 0.5018, 0.618], ["Ga", 0.1623, 0.836, 0.6161], ["Ga", 0.9937, 0.0005, 0.6151], ["Ga", 0.1594, 0.3316, 0.6187], ["Ga", 0.3294, 0.6642, 0.6183], ["Ga", 0.3262, 0.1687, 0.6147], ["Ga", 0.4923, 0.4939, 0.6183], ["Ga", 0.6579, 0.826, 0.6173], ["Ga", 0.4956, 0.0023, 0.6179], ["Ga", 0.6696, 0.3407, 0.6217], ["Ga", 0.8275, 0.6681, 0.6155], ["Ga", 0.8275, 0.1651, 0.6165], ["N", 0.1655, 0.6694, 0.6046], ["N", 0.3287, 0.0013, 0.6029], ["N", 0.1592, 0.1681, 0.6023], ["N", 0.327, 0.4965, 0.604], ["N", 0.4935, 0.8339, 0.6043], ["N", 0.5004, 0.3317, 0.6042], ["N", 0.6574, 0.6597, 0.6028], ["N", 0.8233, 0.9943, 0.6032], ["N", 0.6631, 0.1714, 0.6053], ["N", 0.8337, 0.5026, 0.6043], ["N", 0.9968, 0.8351, 0.6024], ["N", 0.9961, 0.3346, 0.6037], ["Ga", 0.1668, 0.6668, 0.5609], ["Ga", 0.3331, 0.0001, 0.5602], ["Ga", 0.1657, 0.1674, 0.5598], ["Ga", 0.3327, 0.4992, 0.561], ["Ga", 0.499, 0.8334, 0.561], ["Ga", 0.5015, 0.334, 0.561], ["Ga", 0.665, 0.6656, 0.5603], ["Ga", 0.8315, 0.9989, 0.5603], ["Ga", 0.666, 0.168, 0.5615], ["Ga", 0.8331, 0.4995, 0.561], ["Ga", 0.9999, 0.8337, 0.5598], ["Ga", 0.0002, 0.3337, 0.5607], ["N", 0.0, 0.5, 0.5467], ["N", 0.1667, 0.8333, 0.5467], ["N", 0.0, 0.0, 0.5467], ["N", 0.1667, 0.3333, 0.5467], ["N", 0.3333, 0.6667, 0.5467], ["N", 0.3333, 0.1667, 0.5467], ["N", 0.5, 0.5, 0.5467], ["N", 0.6667, 0.8333, 0.5467], ["N", 0.5, 0.0, 0.5467], ["N", 0.6667, 0.3333, 0.5467], ["N", 0.8333, 0.6667, 0.5467], ["N", 0.8333, 0.1667, 0.5467], ["Ga", 0.0, 0.5, 0.5036], ["Ga", 0.1667, 0.8333, 0.5036], ["Ga", 0.0, 0.0, 0.5036], ["Ga", 0.1667, 0.3333, 0.5036], ["Ga", 0.3333, 0.6667, 0.5036], ["Ga", 0.3333, 0.1667, 0.5036], ["Ga", 0.5, 0.5, 0.5036], ["Ga", 0.6667, 0.8333, 0.5036], ["Ga", 0.5, 0.0, 0.5036], ["Ga", 0.6667, 0.3333, 0.5036], ["Ga", 0.8333, 0.6667, 0.5036], ["Ga", 0.8333, 0.1667, 0.5036], ["N", 0.1667, 0.6667, 0.4895], ["N", 0.3333, 1.0, 0.4895], ["N", 0.1667, 0.1667, 0.4895], ["N", 0.3333, 0.5, 0.4895], ["N", 0.5, 0.8333, 0.4895], ["N", 0.5, 0.3333, 0.4895], ["N", 0.6667, 0.6667, 0.4895], ["N", 0.8333, 1.0, 0.4895], ["N", 0.6667, 0.1667, 0.4895], ["N", 0.8333, 0.5, 0.4895], ["N", 0.0, 0.8333, 0.4895], ["N", 1.0, 0.3333, 0.4895], ["Ga", 0.1667, 0.6667, 0.4464], ["Ga", 0.3333, 1.0, 0.4464], ["Ga", 0.1667, 0.1667, 0.4464], ["Ga", 0.3333, 0.5, 0.4464], ["Ga", 0.5, 0.8333, 0.4464], ["Ga", 0.5, 0.3333, 0.4464], ["Ga", 0.6667, 0.6667, 0.4464], ["Ga", 0.8333, 1.0, 0.4464], ["Ga", 0.6667, 0.1667, 0.4464], ["Ga", 0.8333, 0.5, 0.4464], ["Ga", 0.0, 0.8333, 0.4464], ["Ga", 1.0, 0.3333, 0.4464], ["N", 0.0, 0.5, 0.4323], ["N", 0.1667, 0.8333, 0.4323], ["N", 0.0, 0.0, 0.4323], ["N", 0.1667, 0.3333, 0.4323], ["N", 0.3333, 0.6667, 0.4323], ["N", 0.3333, 0.1667, 0.4323], ["N", 0.5, 0.5, 0.4323], ["N", 0.6667, 0.8333, 0.4323], ["N", 0.5, 0.0, 0.4323], ["N", 0.6667, 0.3333, 0.4323], ["N", 0.8333, 0.6667, 0.4323], ["N", 0.8333, 0.1667, 0.4323], ["Ga", 0.0, 0.5, 0.3892], ["Ga", 0.1667, 0.8333, 0.3892], ["Ga", 0.0, 0.0, 0.3892], ["Ga", 0.1667, 0.3333, 0.3892], ["Ga", 0.3333, 0.6667, 0.3892], ["Ga", 0.3333, 0.1667, 0.3892], ["Ga", 0.5, 0.5, 0.3892], ["Ga", 0.6667, 0.8333, 0.3892], ["Ga", 0.5, 0.0, 0.3892], ["Ga", 0.6667, 0.3333, 0.3892], ["Ga", 0.8333, 0.6667, 0.3892], ["Ga", 0.8333, 0.1667, 0.3892], ["N", 0.1667, 0.6667, 0.3751], ["N", 0.3333, 1.0, 0.3751], ["N", 0.1667, 0.1667, 0.3751], ["N", 0.3333, 0.5, 0.3751], ["N", 0.5, 0.8333, 0.3751], ["N", 0.5, 0.3333, 0.3751], ["N", 0.6667, 0.6667, 0.3751], ["N", 0.8333, 1.0, 0.3751], ["N", 0.6667, 0.1667, 0.3751], ["N", 0.8333, 0.5, 0.3751], ["N", 0.0, 0.8333, 0.3751], ["N", 1.0, 0.3333, 0.3751], ["H", 0.3333, 1.0, 0.3526], ["H", 0.1667, 0.1667, 0.3526], ["H", 0.3333, 0.5, 0.3526], ["H", 0.5, 0.8333, 0.3526], ["H", 0.6667, 0.6667, 0.3526], ["H", 0.6667, 0.1667, 0.3526], ["H", 0.8333, 0.5, 0.3526], ["H", 0.0, 0.8333, 0.3526], ["H", 1.0, 0.3333, 0.3526], ["Ga", 0.9941, 0.4945, 0.9986], ["Ga", 0.1711, 0.8311, 0.0035], ["Ga", 0.0067, 0.9965, 0.0016], ["Ga", 0.166, 0.3359, 0.9983], ["Ga", 0.3377, 0.666, 0.9974], ["Ga", 0.3339, 0.1671, 0.0014], ["Ga", 0.4993, 0.4993, 0.0001], ["Ga", 0.669, 0.8314, 0.9993], ["Ga", 0.5008, 0.9991, 0.0016], ["Ga", 0.6664, 0.3381, 0.9999], ["Ga", 0.838, 0.6639, 0.9983], ["Ga", 0.8363, 0.1661, 0.0042], ["N", 0.1666, 0.66, 0.0129], ["N", 0.334, 0.0013, 0.0156], ["N", 0.1647, 0.1667, 0.0141], ["N", 0.3326, 0.5003, 0.0141], ["N", 0.5045, 0.8334, 0.0146], ["N", 0.4994, 0.3336, 0.0147], ["N", 0.6706, 0.6645, 0.0133], ["N", 0.8379, 0.9988, 0.0134], ["N", 0.6693, 0.1687, 0.0129], ["N", 0.8338, 0.4995, 0.0154], ["N", 0.0028, 0.8311, 0.0149], ["N", 0.0, 0.3323, 0.0143], ["Ga", 0.1669, 0.6644, 0.0567], ["Ga", 0.3334, 0.0007, 0.0581], ["Ga", 0.1665, 0.1673, 0.0572], ["Ga", 0.3334, 0.5005, 0.0568], ["Ga", 0.5002, 0.8324, 0.0571], ["Ga", 0.5003, 0.3341, 0.0574], ["Ga", 0.6674, 0.6657, 0.0566], ["Ga", 0.8335, 0.9987, 0.0576], ["Ga", 0.6664, 0.1676, 0.0574], ["Ga", 0.8338, 0.5005, 0.0573], ["Ga", 0.9995, 0.8321, 0.0578], ["Ga", 0.0014, 0.3346, 0.0575], ["N", 0.0, 0.5, 0.0713], ["N", 0.1667, 0.8333, 0.0713], ["N", 0.0, 0.0, 0.0713], ["N", 0.1667, 0.3333, 0.0713], ["N", 0.3333, 0.6667, 0.0713], ["N", 0.3333, 0.1667, 0.0713], ["N", 0.5, 0.5, 0.0713], ["N", 0.6667, 0.8333, 0.0713], ["N", 0.5, 0.0, 0.0713], ["N", 0.6667, 0.3333, 0.0713], ["N", 0.8333, 0.6667, 0.0713], ["N", 0.8333, 0.1667, 0.0713], ["Ga", 0.0, 0.5, 0.1144], ["Ga", 0.1667, 0.8333, 0.1144], ["Ga", 0.0, 0.0, 0.1144], ["Ga", 0.1667, 0.3333, 0.1144], ["Ga", 0.3333, 0.6667, 0.1144], ["Ga", 0.3333, 0.1667, 0.1144], ["Ga", 0.5, 0.5, 0.1144], ["Ga", 0.6667, 0.8333, 0.1144], ["Ga", 0.5, 0.0, 0.1144], ["Ga", 0.6667, 0.3333, 0.1144], ["Ga", 0.8333, 0.6667, 0.1144], ["Ga", 0.8333, 0.1667, 0.1144], ["N", 0.1667, 0.6667, 0.1285], ["N", 0.3333, 1.0, 0.1285], ["N", 0.1667, 0.1667, 0.1285], ["N", 0.3333, 0.5, 0.1285], ["N", 0.5, 0.8333, 0.1285], ["N", 0.5, 0.3333, 0.1285], ["N", 0.6667, 0.6667, 0.1285], ["N", 0.8333, 1.0, 0.1285], ["N", 0.6667, 0.1667, 0.1285], ["N", 0.8333, 0.5, 0.1285], ["N", 0.0, 0.8333, 0.1285], ["N", 1.0, 0.3333, 0.1285], ["Ga", 0.1667, 0.6667, 0.1716], ["Ga", 0.3333, 1.0, 0.1716], ["Ga", 0.1667, 0.1667, 0.1716], ["Ga", 0.3333, 0.5, 0.1716], ["Ga", 0.5, 0.8333, 0.1716], ["Ga", 0.5, 0.3333, 0.1716], ["Ga", 0.6667, 0.6667, 0.1716], ["Ga", 0.8333, 1.0, 0.1716], ["Ga", 0.6667, 0.1667, 0.1716], ["Ga", 0.8333, 0.5, 0.1716], ["Ga", 0.0, 0.8333, 0.1716], ["Ga", 1.0, 0.3333, 0.1716], ["N", 0.0, 0.5, 0.1857], ["N", 0.1667, 0.8333, 0.1857], ["N", 0.0, 0.0, 0.1857], ["N", 0.1667, 0.3333, 0.1857], ["N", 0.3333, 0.6667, 0.1857], ["N", 0.3333, 0.1667, 0.1857], ["N", 0.5, 0.5, 0.1857], ["N", 0.6667, 0.8333, 0.1857], ["N", 0.5, 0.0, 0.1857], ["N", 0.6667, 0.3333, 0.1857], ["N", 0.8333, 0.6667, 0.1857], ["N", 0.8333, 0.1667, 0.1857], ["Ga", 0.0, 0.5, 0.2288], ["Ga", 0.1667, 0.8333, 0.2288], ["Ga", 0.0, 0.0, 0.2288], ["Ga", 0.1667, 0.3333, 0.2288], ["Ga", 0.3333, 0.6667, 0.2288], ["Ga", 0.3333, 0.1667, 0.2288], ["Ga", 0.5, 0.5, 0.2288], ["Ga", 0.6667, 0.8333, 0.2288], ["Ga", 0.5, 0.0, 0.2288], ["Ga", 0.6667, 0.3333, 0.2288], ["Ga", 0.8333, 0.6667, 0.2288], ["Ga", 0.8333, 0.1667, 0.2288], ["N", 0.1667, 0.6667, 0.2429], ["N", 0.3333, 1.0, 0.2429], ["N", 0.1667, 0.1667, 0.2429], ["N", 0.3333, 0.5, 0.2429], ["N", 0.5, 0.8333, 0.2429], ["N", 0.5, 0.3333, 0.2429], ["N", 0.6667, 0.6667, 0.2429], ["N", 0.8333, 1.0, 0.2429], ["N", 0.6667, 0.1667, 0.2429], ["N", 0.8333, 0.5, 0.2429], ["N", 0.0, 0.8333, 0.2429], ["N", 1.0, 0.3333, 0.2429], ["H", 0.3333, 1.0, 0.2654], ["H", 0.1667, 0.1667, 0.2654], ["H", 0.3333, 0.5, 0.2654], ["H", 0.5, 0.8333, 0.2654], ["H", 0.6667, 0.6667, 0.2654], ["H", 0.6667, 0.1667, 0.2654], ["H", 0.8333, 0.5, 0.2654], ["H", 0.0, 0.8333, 0.2654], ["H", 1.0, 0.3333, 0.2654], ["Ti", 0.9817, 0.8373, 0.6753], ["N", 0.7811, 0.4294, 0.7293], ["O", 0.327, 0.1966, 0.962], ["O", 0.983, 0.011, 0.6572], ["Ti", 0.2646, 0.1093, 0.8071], ["O", 0.8061, 0.6667, 0.7578], ["O", 0.1424, 0.317, 0.8623], ["O", 0.9354, 0.4406, 0.9602], ["O", 0.3434, 0.0113, 0.8165], ["O", 0.5571, 0.6544, 0.9023], ["O", 0.6033, 0.7689, 0.6556], ["Si", 0.0337, 0.0735, 0.7265], ["N", 0.6961, 0.8298, 0.9579], ["N", 0.3732, 0.716, 0.9564], ["Ti", 0.5301, 0.0127, 0.8857], ["O", 0.9963, 0.3403, 0.9074], ["Si", 0.535, 0.4217, 0.831], ["O", 0.3019, 0.4585, 0.7065], ["Ti", 0.284, 0.3028, 0.6827], ["O", 0.3512, 0.874, 0.9128], ["O", 0.3053, 0.0016, 0.7112], ["O", 0.3469, 0.7573, 0.7567], ["O", 0.8581, 0.3749, 0.8517], ["Si", 0.1859, 0.677, 0.7468], ["O", 0.8913, 0.1243, 0.8106], ["Si", 0.3506, 0.8543, 0.9477], ["O", 0.2394, 0.3726, 0.772], ["O", 0.5335, 0.1267, 0.743], ["O", 0.1153, 0.8125, 0.8531], ["O", 0.2005, 0.1825, 0.7168], ["Ti", 0.4782, 0.6405, 0.6784], ["O", 0.4635, 0.0077, 0.6577], ["Si", 0.639, 0.082, 0.7584], ["O", 0.8376, 0.721, 0.6544], ["Ti", 0.6042, 0.7349, 0.8018], ["Ti", 0.7743, 0.1894, 0.8208], ["O", 0.4853, 0.3678, 0.7518], ["O", 0.1016, 0.4757, 0.8265], ["N", 0.6354, 0.0743, 0.8499], ["Ti", 0.8976, 0.3699, 0.7472], ["O", 0.856, 0.9068, 0.908], ["N", 0.9858, 0.9082, 0.7147], ["O", 0.1263, 0.7844, 0.7506], ["Si", 0.0732, 0.1672, 0.8779], ["O", 0.9033, 0.1082, 0.8742], ["O", 0.017, 0.5108, 0.6595], ["Ti", 0.4895, 0.9687, 0.823], ["N", 0.8943, 0.6606, 0.9583], ["O", 0.6544, 0.9641, 0.9039], ["N", 0.5391, 0.1729, 0.8973], ["Ti", 0.3702, 0.4549, 0.75], ["O", 0.9507, 0.1263, 0.7053], ["Si", 0.9697, 0.1476, 0.6703], ["O", 0.7922, 0.865, 0.7954], ["O", 0.9924, 0.9345, 0.9572], ["Ti", 0.646, 0.6536, 0.8671], ["O", 0.9493, 0.6679, 0.6989], ["Ti", 0.0038, 0.8492, 0.8738], ["Ti", 0.8186, 0.5129, 0.8399], ["Si", 0.7728, 0.9603, 0.8843], ["O", 0.6042, 0.4355, 0.8648], ["O", 0.9012, 0.1133, 0.9481], ["O", 0.6719, 0.3873, 0.9611], ["O", 0.1518, 0.596, 0.8811], ["Ti", 0.6706, 0.5045, 0.7422], ["O", 0.672, 0.4373, 0.813], ["Ti", 0.5234, 0.6851, 0.9402], ["O", 0.7859, 0.4667, 0.9119], ["O", 0.8411, 0.1547, 0.6563], ["N", 0.5518, 0.5858, 0.8312], ["N", 0.1303, 0.2992, 0.6618], ["Si", 0.4926, 0.7667, 0.7463], ["O", 0.7204, 0.8426, 0.8589], ["Si", 0.0351, 0.2638, 0.9328], ["O", 0.2896, 0.158, 0.6553], ["Ti", 0.9641, 0.7542, 0.7355], ["O", 0.3892, 0.2884, 0.8228], ["O", 0.1212, 0.1973, 0.9134], ["O", 0.63, 0.5464, 0.705], ["O", 0.1868, 0.8363, 0.9606], ["O", 0.1927, 0.6399, 0.7116], ["Si", 0.0323, 0.8045, 0.9438], ["O", 0.3115, 0.6176, 0.6592], ["Si", 0.933, 0.0194, 0.794], ["O", 0.1533, 0.8693, 0.6576], ["Si", 0.0174, 0.4966, 0.8002], ["N", 0.514, 0.6436, 0.7651], ["O", 0.3814, 0.876, 0.8602], ["Ti", 0.3945, 0.1603, 0.7359], ["N", 0.4652, 0.4592, 0.6603], ["Ti", 0.0502, 0.419, 0.8669], ["O", 0.611, 0.9272, 0.7506], ["O", 0.4263, 0.3542, 0.91], ["Si", 0.8531, 0.945, 0.9429], ["Si", 0.8279, 0.4881, 0.9463], ["O", 0.9589, 0.5976, 0.8141], ["O", 0.4577, 0.2738, 0.697], ["Ti", 0.8658, 0.4717, 0.6894], ["Ti", 0.5897, 0.3478, 0.9034], ["O", 0.831, 0.6742, 0.8617], ["O", 0.4936, 0.7352, 0.7115], ["N", 0.7028, 0.3998, 0.6634], ["N", 0.0761, 0.5297, 0.7648], ["N", 0.1634, 0.3501, 0.9576], ["Ti", 0.1516, 0.5006, 0.6864], ["O", 0.9838, 0.0684, 0.7598], ["O", 0.4695, 0.5121, 0.9592], ["N", 0.6258, 0.0995, 0.7949], ["O", 0.0998, 0.0436, 0.8682], ["N", 0.0696, 0.8107, 0.9079], ["Ti", 0.3138, 0.3209, 0.9404], ["Ti", 0.2142, 0.7794, 0.8814], ["O", 0.2854, 0.1096, 0.7675], ["O", 0.07, 0.0255, 0.8089], ["O", 0.7945, 0.183, 0.7458], ["O", 0.8693, 0.3524, 0.7916], ["Ti", 0.3269, 0.0258, 0.6733], ["Si", 0.5744, 0.4185, 0.6803], ["O", 0.4672, 0.9969, 0.9625], ["O", 0.977, 0.3937, 0.7074], ["O", 0.5077, 0.8169, 0.8111]]}, "structure_after_r2scan": {"lattice_angstrom": [[9.567, 5.524, 0.0], [-9.567, 5.524, 0.0], [0.0, 0.0, 45.4]], "sites_fractional": [["Ga", 0.001, 0.502, 0.6187], ["Ga", 0.1643, 0.8367, 0.6163], ["Ga", 0.9955, 0.0008, 0.6156], ["Ga", 0.1614, 0.3315, 0.6194], ["Ga", 0.3312, 0.6644, 0.6186], ["Ga", 0.3283, 0.1692, 0.6153], ["Ga", 0.495, 0.495, 0.6191], ["Ga", 0.66, 0.8272, 0.6175], ["Ga", 0.4977, 0.0029, 0.6181], ["Ga", 0.6719, 0.3415, 0.6223], ["Ga", 0.8292, 0.6687, 0.6161], ["Ga", 0.83, 0.1658, 0.6169], ["N", 0.167, 0.6697, 0.6048], ["N", 0.3305, 0.002, 0.603], ["N", 0.1611, 0.1682, 0.6026], ["N", 0.329, 0.4966, 0.6043], ["N", 0.4949, 0.834, 0.6043], ["N", 0.5024, 0.3326, 0.6045], ["N", 0.6594, 0.6609, 0.603], ["N", 0.8255, 0.9951, 0.6033], ["N", 0.6656, 0.1719, 0.6054], ["N", 0.8359, 0.5035, 0.6045], ["N", 0.9985, 0.8358, 0.6026], ["N", 0.9984, 0.3353, 0.6039], ["Ga", 0.1668, 0.6667, 0.5612], ["Ga", 0.3332, 0.0003, 0.5604], ["Ga", 0.166, 0.1676, 0.5602], ["Ga", 0.3328, 0.499, 0.5613], ["Ga", 0.4991, 0.8334, 0.5612], ["Ga", 0.5018, 0.3341, 0.5614], ["Ga", 0.6652, 0.6655, 0.5606], ["Ga", 0.8318, 0.999, 0.5605], ["Ga", 0.6664, 0.1683, 0.5617], ["Ga", 0.8334, 0.4997, 0.5614], ["Ga", 0.9999, 0.8337, 0.5601], ["Ga", 0.0006, 0.334, 0.5611], ["N", 0.0, 0.5, 0.5467], ["N", 0.1667, 0.8333, 0.5467], ["N", 0.0, 0.0, 0.5467], ["N", 0.1667, 0.3333, 0.5467], ["N", 0.3333, 0.6667, 0.5467], ["N", 0.3333, 0.1667, 0.5467], ["N", 0.5, 0.5, 0.5467], ["N", 0.6667, 0.8333, 0.5467], ["N", 0.5, 0.0, 0.5467], ["N", 0.6667, 0.3333, 0.5467], ["N", 0.8333, 0.6667, 0.5467], ["N", 0.8333, 0.1667, 0.5467], ["Ga", 0.0, 0.5, 0.5036], ["Ga", 0.1667, 0.8333, 0.5036], ["Ga", 0.0, 0.0, 0.5036], ["Ga", 0.1667, 0.3333, 0.5036], ["Ga", 0.3333, 0.6667, 0.5036], ["Ga", 0.3333, 0.1667, 0.5036], ["Ga", 0.5, 0.5, 0.5036], ["Ga", 0.6667, 0.8333, 0.5036], ["Ga", 0.5, 0.0, 0.5036], ["Ga", 0.6667, 0.3333, 0.5036], ["Ga", 0.8333, 0.6667, 0.5036], ["Ga", 0.8333, 0.1667, 0.5036], ["N", 0.1667, 0.6667, 0.4895], ["N", 0.3333, 1.0, 0.4895], ["N", 0.1667, 0.1667, 0.4895], ["N", 0.3333, 0.5, 0.4895], ["N", 0.5, 0.8333, 0.4895], ["N", 0.5, 0.3333, 0.4895], ["N", 0.6667, 0.6667, 0.4895], ["N", 0.8333, 1.0, 0.4895], ["N", 0.6667, 0.1667, 0.4895], ["N", 0.8333, 0.5, 0.4895], ["N", 0.0, 0.8333, 0.4895], ["N", 1.0, 0.3333, 0.4895], ["Ga", 0.1667, 0.6667, 0.4464], ["Ga", 0.3333, 1.0, 0.4464], ["Ga", 0.1667, 0.1667, 0.4464], ["Ga", 0.3333, 0.5, 0.4464], ["Ga", 0.5, 0.8333, 0.4464], ["Ga", 0.5, 0.3333, 0.4464], ["Ga", 0.6667, 0.6667, 0.4464], ["Ga", 0.8333, 1.0, 0.4464], ["Ga", 0.6667, 0.1667, 0.4464], ["Ga", 0.8333, 0.5, 0.4464], ["Ga", 0.0, 0.8333, 0.4464], ["Ga", 1.0, 0.3333, 0.4464], ["N", 0.0, 0.5, 0.4323], ["N", 0.1667, 0.8333, 0.4323], ["N", 0.0, 0.0, 0.4323], ["N", 0.1667, 0.3333, 0.4323], ["N", 0.3333, 0.6667, 0.4323], ["N", 0.3333, 0.1667, 0.4323], ["N", 0.5, 0.5, 0.4323], ["N", 0.6667, 0.8333, 0.4323], ["N", 0.5, 0.0, 0.4323], ["N", 0.6667, 0.3333, 0.4323], ["N", 0.8333, 0.6667, 0.4323], ["N", 0.8333, 0.1667, 0.4323], ["Ga", 0.0, 0.5, 0.3892], ["Ga", 0.1667, 0.8333, 0.3892], ["Ga", 0.0, 0.0, 0.3892], ["Ga", 0.1667, 0.3333, 0.3892], ["Ga", 0.3333, 0.6667, 0.3892], ["Ga", 0.3333, 0.1667, 0.3892], ["Ga", 0.5, 0.5, 0.3892], ["Ga", 0.6667, 0.8333, 0.3892], ["Ga", 0.5, 0.0, 0.3892], ["Ga", 0.6667, 0.3333, 0.3892], ["Ga", 0.8333, 0.6667, 0.3892], ["Ga", 0.8333, 0.1667, 0.3892], ["N", 0.1667, 0.6667, 0.3751], ["N", 0.3333, 1.0, 0.3751], ["N", 0.1667, 0.1667, 0.3751], ["N", 0.3333, 0.5, 0.3751], ["N", 0.5, 0.8333, 0.3751], ["N", 0.5, 0.3333, 0.3751], ["N", 0.6667, 0.6667, 0.3751], ["N", 0.8333, 1.0, 0.3751], ["N", 0.6667, 0.1667, 0.3751], ["N", 0.8333, 0.5, 0.3751], ["N", 0.0, 0.8333, 0.3751], ["N", 1.0, 0.3333, 0.3751], ["H", 0.3333, 1.0, 0.3526], ["H", 0.1667, 0.1667, 0.3526], ["H", 0.3333, 0.5, 0.3526], ["H", 0.5, 0.8333, 0.3526], ["H", 0.6667, 0.6667, 0.3526], ["H", 0.6667, 0.1667, 0.3526], ["H", 0.8333, 0.5, 0.3526], ["H", 0.0, 0.8333, 0.3526], ["H", 1.0, 0.3333, 0.3526], ["Ga", 0.9945, 0.4941, 0.9987], ["Ga", 0.1716, 0.8316, 0.0032], ["Ga", 0.007, 0.9966, 0.0012], ["Ga", 0.1676, 0.3366, 0.9983], ["Ga", 0.3384, 0.6667, 0.9973], ["Ga", 0.3347, 0.1671, 0.0011], ["Ga", 0.5009, 0.4999, 0.9999], ["Ga", 0.6694, 0.8317, 0.9994], ["Ga", 0.5015, 0.9994, 0.0015], ["Ga", 0.6671, 0.3382, 0.9994], ["Ga", 0.8394, 0.6641, 0.9983], ["Ga", 0.8383, 0.1668, 0.0028], ["N", 0.1671, 0.6606, 0.0129], ["N", 0.3346, 0.0015, 0.0156], ["N", 0.1657, 0.1667, 0.014], ["N", 0.3346, 0.5013, 0.014], ["N", 0.5052, 0.8339, 0.0147], ["N", 0.5004, 0.334, 0.0145], ["N", 0.6716, 0.6648, 0.0133], ["N", 0.8388, 0.9995, 0.0134], ["N", 0.6708, 0.1693, 0.0126], ["N", 0.8341, 0.4993, 0.0154], ["N", 0.0037, 0.8316, 0.0149], ["N", 0.001, 0.3324, 0.0143], ["Ga", 0.1669, 0.6644, 0.0565], ["Ga", 0.3334, 0.0008, 0.058], ["Ga", 0.1665, 0.1673, 0.0569], ["Ga", 0.3335, 0.5007, 0.0566], ["Ga", 0.5002, 0.8325, 0.057], ["Ga", 0.5004, 0.3342, 0.0571], ["Ga", 0.6674, 0.6657, 0.0564], ["Ga", 0.8336, 0.9991, 0.0573], ["Ga", 0.6669, 0.1678, 0.0569], ["Ga", 0.8337, 0.5004, 0.0571], ["Ga", 0.9996, 0.8322, 0.0576], ["Ga", 0.0012, 0.3344, 0.0572], ["N", 0.0, 0.5, 0.0713], ["N", 0.1667, 0.8333, 0.0713], ["N", 0.0, 0.0, 0.0713], ["N", 0.1667, 0.3333, 0.0713], ["N", 0.3333, 0.6667, 0.0713], ["N", 0.3333, 0.1667, 0.0713], ["N", 0.5, 0.5, 0.0713], ["N", 0.6667, 0.8333, 0.0713], ["N", 0.5, 0.0, 0.0713], ["N", 0.6667, 0.3333, 0.0713], ["N", 0.8333, 0.6667, 0.0713], ["N", 0.8333, 0.1667, 0.0713], ["Ga", 0.0, 0.5, 0.1144], ["Ga", 0.1667, 0.8333, 0.1144], ["Ga", 0.0, 0.0, 0.1144], ["Ga", 0.1667, 0.3333, 0.1144], ["Ga", 0.3333, 0.6667, 0.1144], ["Ga", 0.3333, 0.1667, 0.1144], ["Ga", 0.5, 0.5, 0.1144], ["Ga", 0.6667, 0.8333, 0.1144], ["Ga", 0.5, 0.0, 0.1144], ["Ga", 0.6667, 0.3333, 0.1144], ["Ga", 0.8333, 0.6667, 0.1144], ["Ga", 0.8333, 0.1667, 0.1144], ["N", 0.1667, 0.6667, 0.1285], ["N", 0.3333, 1.0, 0.1285], ["N", 0.1667, 0.1667, 0.1285], ["N", 0.3333, 0.5, 0.1285], ["N", 0.5, 0.8333, 0.1285], ["N", 0.5, 0.3333, 0.1285], ["N", 0.6667, 0.6667, 0.1285], ["N", 0.8333, 1.0, 0.1285], ["N", 0.6667, 0.1667, 0.1285], ["N", 0.8333, 0.5, 0.1285], ["N", 0.0, 0.8333, 0.1285], ["N", 1.0, 0.3333, 0.1285], ["Ga", 0.1667, 0.6667, 0.1716], ["Ga", 0.3333, 1.0, 0.1716], ["Ga", 0.1667, 0.1667, 0.1716], ["Ga", 0.3333, 0.5, 0.1716], ["Ga", 0.5, 0.8333, 0.1716], ["Ga", 0.5, 0.3333, 0.1716], ["Ga", 0.6667, 0.6667, 0.1716], ["Ga", 0.8333, 1.0, 0.1716], ["Ga", 0.6667, 0.1667, 0.1716], ["Ga", 0.8333, 0.5, 0.1716], ["Ga", 0.0, 0.8333, 0.1716], ["Ga", 1.0, 0.3333, 0.1716], ["N", 0.0, 0.5, 0.1857], ["N", 0.1667, 0.8333, 0.1857], ["N", 0.0, 0.0, 0.1857], ["N", 0.1667, 0.3333, 0.1857], ["N", 0.3333, 0.6667, 0.1857], ["N", 0.3333, 0.1667, 0.1857], ["N", 0.5, 0.5, 0.1857], ["N", 0.6667, 0.8333, 0.1857], ["N", 0.5, 0.0, 0.1857], ["N", 0.6667, 0.3333, 0.1857], ["N", 0.8333, 0.6667, 0.1857], ["N", 0.8333, 0.1667, 0.1857], ["Ga", 0.0, 0.5, 0.2288], ["Ga", 0.1667, 0.8333, 0.2288], ["Ga", 0.0, 0.0, 0.2288], ["Ga", 0.1667, 0.3333, 0.2288], ["Ga", 0.3333, 0.6667, 0.2288], ["Ga", 0.3333, 0.1667, 0.2288], ["Ga", 0.5, 0.5, 0.2288], ["Ga", 0.6667, 0.8333, 0.2288], ["Ga", 0.5, 0.0, 0.2288], ["Ga", 0.6667, 0.3333, 0.2288], ["Ga", 0.8333, 0.6667, 0.2288], ["Ga", 0.8333, 0.1667, 0.2288], ["N", 0.1667, 0.6667, 0.2429], ["N", 0.3333, 1.0, 0.2429], ["N", 0.1667, 0.1667, 0.2429], ["N", 0.3333, 0.5, 0.2429], ["N", 0.5, 0.8333, 0.2429], ["N", 0.5, 0.3333, 0.2429], ["N", 0.6667, 0.6667, 0.2429], ["N", 0.8333, 1.0, 0.2429], ["N", 0.6667, 0.1667, 0.2429], ["N", 0.8333, 0.5, 0.2429], ["N", 0.0, 0.8333, 0.2429], ["N", 1.0, 0.3333, 0.2429], ["H", 0.3333, 1.0, 0.2654], ["H", 0.1667, 0.1667, 0.2654], ["H", 0.3333, 0.5, 0.2654], ["H", 0.5, 0.8333, 0.2654], ["H", 0.6667, 0.6667, 0.2654], ["H", 0.6667, 0.1667, 0.2654], ["H", 0.8333, 0.5, 0.2654], ["H", 0.0, 0.8333, 0.2654], ["H", 1.0, 0.3333, 0.2654], ["Ti", 0.9846, 0.8367, 0.6753], ["N", 0.7926, 0.4314, 0.7299], ["O", 0.3304, 0.1961, 0.9618], ["O", 0.9884, 0.0121, 0.6574], ["Ti", 0.2712, 0.1078, 0.8072], ["O", 0.8124, 0.6678, 0.7579], ["O", 0.1442, 0.3163, 0.8628], ["O", 0.9339, 0.4392, 0.9606], ["O", 0.3474, 0.0067, 0.8158], ["O", 0.558, 0.6534, 0.9029], ["O", 0.6074, 0.7742, 0.6558], ["Si", 0.037, 0.0724, 0.7267], ["N", 0.6952, 0.8286, 0.9582], ["N", 0.3726, 0.7149, 0.9563], ["Ti", 0.5337, 0.0162, 0.8862], ["O", 0.9976, 0.3408, 0.9078], ["Si", 0.5391, 0.4196, 0.8313], ["O", 0.3083, 0.4622, 0.7067], ["Ti", 0.2899, 0.3049, 0.684], ["O", 0.3526, 0.8762, 0.9131], ["O", 0.3151, 0.0082, 0.7115], ["O", 0.357, 0.7635, 0.7569], ["O", 0.865, 0.3761, 0.8525], ["Si", 0.1957, 0.6837, 0.7473], ["O", 0.8994, 0.1228, 0.8112], ["Si", 0.3502, 0.8536, 0.9477], ["O", 0.2471, 0.3775, 0.7719], ["O", 0.5451, 0.1327, 0.7435], ["O", 0.1185, 0.8119, 0.8529], ["O", 0.2032, 0.1835, 0.7165], ["Ti", 0.4817, 0.6451, 0.6784], ["O", 0.4677, 0.0091, 0.6576], ["Si", 0.6489, 0.086, 0.7591], ["O", 0.8376, 0.7199, 0.6548], ["Ti", 0.6113, 0.7369, 0.8027], ["Ti", 0.7828, 0.1891, 0.8216], ["O", 0.4925, 0.3729, 0.7524], ["O", 0.1112, 0.4834, 0.8276], ["N", 0.6426, 0.0767, 0.8504], ["Ti", 0.9107, 0.3726, 0.7483], ["O", 0.8558, 0.9088, 0.9085], ["N", 0.9924, 0.9081, 0.7146], ["O", 0.1359, 0.7912, 0.7504], ["Si", 0.0719, 0.1658, 0.8782], ["O", 0.9023, 0.1083, 0.8745], ["O", 0.021, 0.5095, 0.6598], ["Ti", 0.4962, 0.9696, 0.8233], ["N", 0.895, 0.661, 0.9583], ["O", 0.6532, 0.9624, 0.9044], ["N", 0.5435, 0.1756, 0.8987], ["Ti", 0.3797, 0.4626, 0.7502], ["O", 0.9529, 0.1244, 0.7056], ["Si", 0.9753, 0.1487, 0.6708], ["O", 0.7998, 0.8636, 0.7959], ["O", 0.9913, 0.9339, 0.9575], ["Ti", 0.6489, 0.6528, 0.8675], ["O", 0.9573, 0.6701, 0.6985], ["Ti", 0.0063, 0.8484, 0.8733], ["Ti", 0.8205, 0.5108, 0.8409], ["Si", 0.7723, 0.9602, 0.8847], ["O", 0.6074, 0.435, 0.8653], ["O", 0.9007, 0.114, 0.9492], ["O", 0.672, 0.3883, 0.9607], ["O", 0.1591, 0.5993, 0.8822], ["Ti", 0.6797, 0.5035, 0.7433], ["O", 0.6745, 0.4302, 0.8136], ["Ti", 0.5234, 0.6839, 0.9402], ["O", 0.7885, 0.469, 0.9117], ["O", 0.8477, 0.1568, 0.6565], ["N", 0.5581, 0.585, 0.8313], ["N", 0.136, 0.3, 0.6623], ["Si", 0.5024, 0.7715, 0.7469], ["O", 0.7214, 0.8408, 0.8594], ["Si", 0.0364, 0.264, 0.9329], ["O", 0.2983, 0.1608, 0.6558], ["Ti", 0.9705, 0.7531, 0.7355], ["O", 0.3932, 0.2852, 0.8235], ["O", 0.1184, 0.1938, 0.9138], ["O", 0.6445, 0.549, 0.706], ["O", 0.1869, 0.8364, 0.9606], ["O", 0.2002, 0.6439, 0.7121], ["Si", 0.0326, 0.8047, 0.9435], ["O", 0.3164, 0.6213, 0.6592], ["Si", 0.9401, 0.0177, 0.7944], ["O", 0.156, 0.8697, 0.6575], ["Si", 0.0255, 0.5017, 0.8013], ["N", 0.5234, 0.6492, 0.7658], ["O", 0.3871, 0.8817, 0.8605], ["Ti", 0.4056, 0.1659, 0.7365], ["N", 0.473, 0.466, 0.661], ["Ti", 0.0562, 0.422, 0.8674], ["O", 0.6209, 0.9317, 0.751], ["O", 0.4237, 0.3521, 0.9093], ["Si", 0.8522, 0.9454, 0.9432], ["Si", 0.8289, 0.4887, 0.9461], ["O", 0.9595, 0.5964, 0.8148], ["O", 0.4637, 0.2819, 0.6979], ["Ti", 0.8708, 0.4722, 0.6901], ["Ti", 0.5908, 0.3485, 0.9044], ["O", 0.8335, 0.6742, 0.8621], ["O", 0.5005, 0.7364, 0.7121], ["N", 0.7082, 0.4025, 0.6636], ["N", 0.0845, 0.5378, 0.7657], ["N", 0.1655, 0.3488, 0.9577], ["Ti", 0.1576, 0.503, 0.6873], ["O", 0.9897, 0.0678, 0.76], ["O", 0.471, 0.5125, 0.9592], ["N", 0.6349, 0.1023, 0.7956], ["O", 0.0978, 0.0423, 0.8681], ["N", 0.0717, 0.8117, 0.9078], ["Ti", 0.3157, 0.3199, 0.9404], ["Ti", 0.219, 0.782, 0.8814], ["O", 0.2934, 0.1149, 0.7674], ["O", 0.077, 0.0222, 0.8089], ["O", 0.8047, 0.1865, 0.7466], ["O", 0.8827, 0.3534, 0.792], ["Ti", 0.3292, 0.024, 0.6735], ["Si", 0.5819, 0.4241, 0.6807], ["O", 0.4673, 0.9957, 0.9626], ["O", 0.9863, 0.3966, 0.708], ["O", 0.5127, 0.8172, 0.8119]]}, "definitions": "The barrier for holes is the channel's valence edge less the insulator's, and that for electrons is the insulator's conduction edge less the channel's. By our own rule, the glass's valence edge passes over one filled level for every 20 anions, which in oxides usually puts it 0.2 to 0.7 eV under the highest, and with nitrogen can put it further. Its conduction edge passes over up to as many empty levels that are spread over fewer than ten atoms.", "run_times": ["r²SCAN and HSE06 on the channel's crystal (4 atoms): 11 s on 16 vCPUs (Intel Xeon).", "melt, quench and vibrations of the glass with PET-MAD, 6 runs (113 atoms): 1,363 to 2,914 s each on 4 vCPUs (AMD EPYC, Intel Xeon).", "r²SCAN relaxation of the glass in the DFT code, 6 runs (113 atoms): 298 to 844 s each on 16 vCPUs (Intel Xeon).", "levels of the glass in the DFT code, once with HSE06 and twice with dielectric-dependent PBE0, 6 runs (113 atoms): 553 to 2,884 s each on 16 vCPUs (AMD EPYC, Intel Xeon).", "melt and quench of the insulator on the channel with PET-MAD, 10 runs (289 atoms): 1,116 to 4,372 s each on 16 vCPUs (AMD EPYC).", "r²SCAN relaxation of the stack in the DFT code, 10 runs (379 atoms): 285 to 872 s each on 16 vCPUs (AMD EPYC, Intel Xeon)."]}